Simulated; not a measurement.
{"material": "amorphous BeSiO₃ on GaN", "family": "amorphous insulators on GaN and silicon carbide", "design": {"channel": "GaN", "host": "Si", "guest": "Be", "share": 0.5, "nitrogen": 0}, "what": "one periodic stack of amorphous BeSiO₃ and GaN(0001), with two interfaces", "formula": "Be27Ga120H18N120O90Si27", "method": "Quenched from the melt with the learned potential PET-MAD, and partly relaxed in r²SCAN with the channel's inner planes held. The barriers use this stack's line-up, HSE06 edges for the channel, and dielectric-dependent PBE0 edges for the vibrating glass. The channel is two mirrored halves, whose backs are capped with hydrogen and face each other across a gap.", "check_against_measurements": {"summary": "Barriers for holes were compared with 18 photoemission values from three groups, mostly of simple oxides on GaN. A change of insulator within one group's values was 0.63 eV off, against 1.03 eV for predicting no change, but among the metal oxides alone it was hardly better than predicting no change. Barriers for electrons failed the same check (1.6 eV off, no better than no change), and oxynitrides, the interface's own dipole and the other properties are unchecked.", "properties": {"barrier for holes": {"bar": "missed, with an error in a change of 0.63 eV, where 0.5 was allowed and predicting no change gives 1.03", "least_change_taken_as_resolved": "0.65 eV"}}, "failed": {"barrier for electrons": "an error in a change of 1.63 eV, against a bar of 0.50 and 1.60 for predicting no change"}}, "known_limit": "Against 12 measured cases on GaN and SiC, ten of this method's conduction edges were within about 0.8 eV, as often high as low. MgO's was about 3 eV too low, and that of an oxide of Al and Ti 1.5 eV too high. So a change in the barrier for electrons between insulators was no better than predicting none.", "caveats": ["By our own rule, a cell is partly crystallised if its cations' strongest Bragg peak is over half a perfect crystal's. Glassy ones have 0.15 to 0.4 of it, and some lie between.", "The hybrid's gaps of these glasses can miss those of real films by about 2 eV either way. Silica's is 9.9 eV against a measured 8.9 (Afanas'ev and Stesmans, 2000), and MgO's barriers on GaN are 2.3 eV for holes and 0.1 for electrons, against a measured 1.2 and 2.8 (Supardan and colleagues, 2019)."], "against_photoemission": "This very pair wasn't compared. In the check's SiO₂ on GaN, the barrier for holes is within 0.1 eV of the median of 2 series of measurements (whose values span 1.2 eV). This design may miss by another amount.", "quench_ps": 14.1, "partly_crystallised": false, "strongest_bragg_peak_of_the_cations": 0.173, "barriers_ev": {"electrons": 3.77, "holes": 2.059}, "r2scan_gap_at_one_k_point_ev": 2.144, "largest_force_left_ev_angstrom": 0.119, "structure_from_learned_potential": {"lattice_angstrom": [[9.567, 5.524, 0.0], [-9.567, 5.524, 0.0], [0.0, 0.0, 46.512]], "sites_fractional": [["Ga", 0.9955, 0.4911, 0.6051], ["Ga", 0.1621, 0.833, 0.6032], ["Ga", 0.9948, 0.9994, 0.6011], ["Ga", 0.1628, 0.3282, 0.5987], ["Ga", 0.3322, 0.6619, 0.6023], ["Ga", 0.3263, 0.1616, 0.6016], ["Ga", 0.491, 0.4894, 0.6044], ["Ga", 0.661, 0.8341, 0.6051], ["Ga", 0.5085, 0.0099, 0.6065], ["Ga", 0.6705, 0.3416, 0.6041], ["Ga", 0.8263, 0.6669, 0.6041], ["Ga", 0.8351, 0.1647, 0.6019], ["N", 0.1616, 0.6629, 0.5919], ["N", 0.3357, 0.9982, 0.5906], ["N", 0.164, 0.1611, 0.5869], ["N", 0.3324, 0.4966, 0.5877], ["N", 0.4936, 0.836, 0.5904], ["N", 0.4988, 0.3277, 0.5898], ["N", 0.6561, 0.6628, 0.5909], ["N", 0.8294, 0.9968, 0.5883], ["N", 0.6716, 0.1745, 0.5899], ["N", 0.8354, 0.5037, 0.5903], ["N", 0.9932, 0.8305, 0.5892], ["N", 0.9971, 0.3324, 0.5879], ["Ga", 0.1658, 0.6658, 0.5483], ["Ga", 0.3347, 0.9995, 0.5481], ["Ga", 0.1665, 0.1655, 0.546], ["Ga", 0.3344, 0.5002, 0.5466], ["Ga", 0.4996, 0.8345, 0.5483], ["Ga", 0.5003, 0.333, 0.5475], ["Ga", 0.6649, 0.6666, 0.5484], ["Ga", 0.8325, 0.9992, 0.547], ["Ga", 0.6669, 0.1676, 0.5478], ["Ga", 0.8338, 0.5005, 0.548], ["Ga", 0.9987, 0.8326, 0.5474], ["Ga", 0.9989, 0.3335, 0.5467], ["N", 0.0, 0.5, 0.5336], ["N", 0.1667, 0.8333, 0.5336], ["N", 0.0, 0.0, 0.5336], ["N", 0.1667, 0.3333, 0.5336], ["N", 0.3333, 0.6667, 0.5336], ["N", 0.3333, 0.1667, 0.5336], ["N", 0.5, 0.5, 0.5336], ["N", 0.6667, 0.8333, 0.5336], ["N", 0.5, 0.0, 0.5336], ["N", 0.6667, 0.3333, 0.5336], ["N", 0.8333, 0.6667, 0.5336], ["N", 0.8333, 0.1667, 0.5336], ["Ga", 0.0, 0.5, 0.4916], ["Ga", 0.1667, 0.8333, 0.4916], ["Ga", 0.0, 0.0, 0.4916], ["Ga", 0.1667, 0.3333, 0.4916], ["Ga", 0.3333, 0.6667, 0.4916], ["Ga", 0.3333, 0.1667, 0.4916], ["Ga", 0.5, 0.5, 0.4916], ["Ga", 0.6667, 0.8333, 0.4916], ["Ga", 0.5, 0.0, 0.4916], ["Ga", 0.6667, 0.3333, 0.4916], ["Ga", 0.8333, 0.6667, 0.4916], ["Ga", 0.8333, 0.1667, 0.4916], ["N", 0.1667, 0.6667, 0.4778], ["N", 0.3333, 1.0, 0.4778], ["N", 0.1667, 0.1667, 0.4778], ["N", 0.3333, 0.5, 0.4778], ["N", 0.5, 0.8333, 0.4778], ["N", 0.5, 0.3333, 0.4778], ["N", 0.6667, 0.6667, 0.4778], ["N", 0.8333, 1.0, 0.4778], ["N", 0.6667, 0.1667, 0.4778], ["N", 0.8333, 0.5, 0.4778], ["N", 0.0, 0.8333, 0.4778], ["N", 1.0, 0.3333, 0.4778], ["Ga", 0.1667, 0.6667, 0.4357], ["Ga", 0.3333, 1.0, 0.4357], ["Ga", 0.1667, 0.1667, 0.4357], ["Ga", 0.3333, 0.5, 0.4357], ["Ga", 0.5, 0.8333, 0.4357], ["Ga", 0.5, 0.3333, 0.4357], ["Ga", 0.6667, 0.6667, 0.4357], ["Ga", 0.8333, 1.0, 0.4357], ["Ga", 0.6667, 0.1667, 0.4357], ["Ga", 0.8333, 0.5, 0.4357], ["Ga", 0.0, 0.8333, 0.4357], ["Ga", 1.0, 0.3333, 0.4357], ["N", 0.0, 0.5, 0.422], ["N", 0.1667, 0.8333, 0.422], ["N", 0.0, 0.0, 0.422], ["N", 0.1667, 0.3333, 0.422], ["N", 0.3333, 0.6667, 0.422], ["N", 0.3333, 0.1667, 0.422], ["N", 0.5, 0.5, 0.422], ["N", 0.6667, 0.8333, 0.422], ["N", 0.5, 0.0, 0.422], ["N", 0.6667, 0.3333, 0.422], ["N", 0.8333, 0.6667, 0.422], ["N", 0.8333, 0.1667, 0.422], ["Ga", 0.0, 0.5, 0.3799], ["Ga", 0.1667, 0.8333, 0.3799], ["Ga", 0.0, 0.0, 0.3799], ["Ga", 0.1667, 0.3333, 0.3799], ["Ga", 0.3333, 0.6667, 0.3799], ["Ga", 0.3333, 0.1667, 0.3799], ["Ga", 0.5, 0.5, 0.3799], ["Ga", 0.6667, 0.8333, 0.3799], ["Ga", 0.5, 0.0, 0.3799], ["Ga", 0.6667, 0.3333, 0.3799], ["Ga", 0.8333, 0.6667, 0.3799], ["Ga", 0.8333, 0.1667, 0.3799], ["N", 0.1667, 0.6667, 0.3661], ["N", 0.3333, 1.0, 0.3661], ["N", 0.1667, 0.1667, 0.3661], ["N", 0.3333, 0.5, 0.3661], ["N", 0.5, 0.8333, 0.3661], ["N", 0.5, 0.3333, 0.3661], ["N", 0.6667, 0.6667, 0.3661], ["N", 0.8333, 1.0, 0.3661], ["N", 0.6667, 0.1667, 0.3661], ["N", 0.8333, 0.5, 0.3661], ["N", 0.0, 0.8333, 0.3661], ["N", 1.0, 0.3333, 0.3661], ["H", 0.3333, 1.0, 0.3442], ["H", 0.1667, 0.1667, 0.3442], ["H", 0.3333, 0.5, 0.3442], ["H", 0.5, 0.8333, 0.3442], ["H", 0.6667, 0.6667, 0.3442], ["H", 0.6667, 0.1667, 0.3442], ["H", 0.8333, 0.5, 0.3442], ["H", 0.0, 0.8333, 0.3442], ["H", 1.0, 0.3333, 0.3442], ["Ga", 0.0034, 0.5002, 0.001], ["Ga", 0.1731, 0.8268, 0.9987], ["Ga", 0.9989, 0.998, 0.0012], ["Ga", 0.1621, 0.3314, 0.0032], ["Ga", 0.3347, 0.6627, 0.0007], ["Ga", 0.327, 0.1673, 0.9971], ["Ga", 0.5035, 0.506, 0.0016], ["Ga", 0.6687, 0.833, 0.0008], ["Ga", 0.5029, 0.0003, 0.998], ["Ga", 0.6734, 0.3363, 0.9992], ["Ga", 0.8401, 0.669, 0.0012], ["Ga", 0.8336, 0.1672, 0.0015], ["N", 0.1708, 0.664, 0.0153], ["N", 0.3352, 0.0032, 0.0108], ["N", 0.1652, 0.1635, 0.0146], ["N", 0.3328, 0.4975, 0.015], ["N", 0.499, 0.8311, 0.0135], ["N", 0.5002, 0.3326, 0.0108], ["N", 0.675, 0.6704, 0.0148], ["N", 0.8358, 0.0018, 0.0148], ["N", 0.6653, 0.1681, 0.014], ["N", 0.8366, 0.5024, 0.0143], ["N", 0.0079, 0.8337, 0.0133], ["N", 0.9962, 0.3322, 0.0153], ["Ga", 0.1673, 0.6664, 0.0563], ["Ga", 0.3338, 0.0007, 0.0544], ["Ga", 0.1668, 0.1657, 0.0561], ["Ga", 0.3332, 0.5003, 0.0565], ["Ga", 0.4996, 0.8332, 0.0555], ["Ga", 0.4999, 0.3325, 0.0548], ["Ga", 0.6683, 0.6677, 0.0563], ["Ga", 0.834, 0.0006, 0.0563], ["Ga", 0.6661, 0.1668, 0.0557], ["Ga", 0.8338, 0.5002, 0.056], ["Ga", 0.0016, 0.8332, 0.0556], ["Ga", 0.999, 0.3332, 0.0566], ["N", 0.0, 0.5, 0.0696], ["N", 0.1667, 0.8333, 0.0696], ["N", 0.0, 0.0, 0.0696], ["N", 0.1667, 0.3333, 0.0696], ["N", 0.3333, 0.6667, 0.0696], ["N", 0.3333, 0.1667, 0.0696], ["N", 0.5, 0.5, 0.0696], ["N", 0.6667, 0.8333, 0.0696], ["N", 0.5, 0.0, 0.0696], ["N", 0.6667, 0.3333, 0.0696], ["N", 0.8333, 0.6667, 0.0696], ["N", 0.8333, 0.1667, 0.0696], ["Ga", 0.0, 0.5, 0.1117], ["Ga", 0.1667, 0.8333, 0.1117], ["Ga", 0.0, 0.0, 0.1117], ["Ga", 0.1667, 0.3333, 0.1117], ["Ga", 0.3333, 0.6667, 0.1117], ["Ga", 0.3333, 0.1667, 0.1117], ["Ga", 0.5, 0.5, 0.1117], ["Ga", 0.6667, 0.8333, 0.1117], ["Ga", 0.5, 0.0, 0.1117], ["Ga", 0.6667, 0.3333, 0.1117], ["Ga", 0.8333, 0.6667, 0.1117], ["Ga", 0.8333, 0.1667, 0.1117], ["N", 0.1667, 0.6667, 0.1254], ["N", 0.3333, 1.0, 0.1254], ["N", 0.1667, 0.1667, 0.1254], ["N", 0.3333, 0.5, 0.1254], ["N", 0.5, 0.8333, 0.1254], ["N", 0.5, 0.3333, 0.1254], ["N", 0.6667, 0.6667, 0.1254], ["N", 0.8333, 1.0, 0.1254], ["N", 0.6667, 0.1667, 0.1254], ["N", 0.8333, 0.5, 0.1254], ["N", 0.0, 0.8333, 0.1254], ["N", 1.0, 0.3333, 0.1254], ["Ga", 0.1667, 0.6667, 0.1675], ["Ga", 0.3333, 1.0, 0.1675], ["Ga", 0.1667, 0.1667, 0.1675], ["Ga", 0.3333, 0.5, 0.1675], ["Ga", 0.5, 0.8333, 0.1675], ["Ga", 0.5, 0.3333, 0.1675], ["Ga", 0.6667, 0.6667, 0.1675], ["Ga", 0.8333, 1.0, 0.1675], ["Ga", 0.6667, 0.1667, 0.1675], ["Ga", 0.8333, 0.5, 0.1675], ["Ga", 0.0, 0.8333, 0.1675], ["Ga", 1.0, 0.3333, 0.1675], ["N", 0.0, 0.5, 0.1813], ["N", 0.1667, 0.8333, 0.1813], ["N", 0.0, 0.0, 0.1813], ["N", 0.1667, 0.3333, 0.1813], ["N", 0.3333, 0.6667, 0.1813], ["N", 0.3333, 0.1667, 0.1813], ["N", 0.5, 0.5, 0.1813], ["N", 0.6667, 0.8333, 0.1813], ["N", 0.5, 0.0, 0.1813], ["N", 0.6667, 0.3333, 0.1813], ["N", 0.8333, 0.6667, 0.1813], ["N", 0.8333, 0.1667, 0.1813], ["Ga", 0.0, 0.5, 0.2234], ["Ga", 0.1667, 0.8333, 0.2234], ["Ga", 0.0, 0.0, 0.2234], ["Ga", 0.1667, 0.3333, 0.2234], ["Ga", 0.3333, 0.6667, 0.2234], ["Ga", 0.3333, 0.1667, 0.2234], ["Ga", 0.5, 0.5, 0.2234], ["Ga", 0.6667, 0.8333, 0.2234], ["Ga", 0.5, 0.0, 0.2234], ["Ga", 0.6667, 0.3333, 0.2234], ["Ga", 0.8333, 0.6667, 0.2234], ["Ga", 0.8333, 0.1667, 0.2234], ["N", 0.1667, 0.6667, 0.2371], ["N", 0.3333, 1.0, 0.2371], ["N", 0.1667, 0.1667, 0.2371], ["N", 0.3333, 0.5, 0.2371], ["N", 0.5, 0.8333, 0.2371], ["N", 0.5, 0.3333, 0.2371], ["N", 0.6667, 0.6667, 0.2371], ["N", 0.8333, 1.0, 0.2371], ["N", 0.6667, 0.1667, 0.2371], ["N", 0.8333, 0.5, 0.2371], ["N", 0.0, 0.8333, 0.2371], ["N", 1.0, 0.3333, 0.2371], ["H", 0.3333, 1.0, 0.259], ["H", 0.1667, 0.1667, 0.259], ["H", 0.3333, 0.5, 0.259], ["H", 0.5, 0.8333, 0.259], ["H", 0.6667, 0.6667, 0.259], ["H", 0.6667, 0.1667, 0.259], ["H", 0.8333, 0.5, 0.259], ["H", 0.0, 0.8333, 0.259], ["H", 1.0, 0.3333, 0.259], ["O", 0.5783, 0.081, 0.6441], ["Be", 0.6216, 0.2271, 0.6613], ["Si", 0.6789, 0.0062, 0.9483], ["Be", 0.6716, 0.8227, 0.9193], ["O", 0.883, 0.5659, 0.6849], ["O", 0.0785, 0.9008, 0.9234], ["O", 0.5401, 0.8958, 0.8478], ["O", 0.6364, 0.1156, 0.8117], ["Be", 0.1459, 0.1444, 0.7505], ["Be", 0.0112, 0.5583, 0.668], ["O", 0.9638, 0.4442, 0.6446], ["O", 0.3148, 0.6306, 0.9581], ["O", 0.7119, 0.2968, 0.767], ["O", 0.1393, 0.86, 0.6413], ["Si", 0.8579, 0.4655, 0.8485], ["Be", 0.0211, 0.1799, 0.6522], ["O", 0.8358, 0.3722, 0.8216], ["O", 0.7918, 0.6536, 0.6428], ["O", 0.1946, 0.7855, 0.9614], ["O", 0.7507, 0.7546, 0.7763], ["O", 0.0764, 0.7662, 0.7192], ["O", 0.7955, 0.2695, 0.9132], ["O", 0.1147, 0.9834, 0.6877], ["O", 0.4146, 0.597, 0.8498], ["Si", 0.7244, 0.152, 0.7067], ["O", 0.971, 0.2036, 0.8752], ["Be", 0.7964, 0.2898, 0.945], ["O", 0.6997, 0.5133, 0.9145], ["O", 0.0774, 0.8637, 0.8143], ["Be", 0.1329, 0.0504, 0.9368], ["O", 0.4831, 0.2213, 0.7928], ["O", 0.7293, 0.3748, 0.9603], ["Be", 0.8821, 0.1382, 0.7537], ["O", 0.2674, 0.1093, 0.8247], ["Si", 0.6789, 0.8293, 0.76], ["O", 0.1529, 0.4409, 0.7282], ["Be", 0.0203, 0.5756, 0.8944], ["O", 0.9047, 0.2778, 0.7795], ["O", 0.4841, 0.2868, 0.7376], ["O", 0.8061, 0.0425, 0.8333], ["O", 0.6936, 0.8778, 0.9629], ["Si", 0.4297, 0.5881, 0.9404], ["O", 0.6364, 0.4863, 0.7746], ["O", 0.1354, 0.3119, 0.9649], ["O", 0.7098, 0.1619, 0.8673], ["O", 0.4842, 0.2278, 0.681], ["Be", 0.2792, 0.5217, 0.7487], ["Si", 0.0248, 0.6994, 0.8111], ["O", 0.2865, 0.2524, 0.7728], ["O", 0.2934, 0.1355, 0.6429], ["O", 0.8046, 0.1636, 0.9616], ["Si", 0.1356, 0.9758, 0.8402], ["O", 0.6566, 0.8796, 0.6414], ["O", 0.1401, 0.6569, 0.8059], ["O", 0.0215, 0.25, 0.6837], ["O", 0.1894, 0.4499, 0.7828], ["Be", 0.5531, 0.5782, 0.7157], ["Si", 0.0584, 0.2952, 0.787], ["Be", 0.8636, 0.3463, 0.7502], ["O", 0.5437, 0.7997, 0.7788], ["O", 0.8613, 0.1574, 0.6419], ["O", 0.2254, 0.2508, 0.7198], ["O", 0.2795, 0.4609, 0.682], ["Si", 0.4577, 0.1627, 0.7131], ["Si", 0.7821, 0.6325, 0.7683], ["O", 0.8062, 0.7893, 0.916], ["Si", 0.9652, 0.13, 0.8439], ["Be", 0.6566, 0.1977, 0.8955], ["Be", 0.1934, 0.5926, 0.7858], ["Be", 0.4748, 0.7454, 0.8498], ["Be", 0.358, 0.3415, 0.7413], ["O", 0.4273, 0.4102, 0.6417], ["O", 0.8113, 0.6413, 0.734], ["O", 0.0226, 0.0314, 0.6415], ["Be", 0.4137, 0.2756, 0.6568], ["O", 0.1333, 0.1744, 0.9173], ["O", 0.5372, 0.0015, 0.9596], ["O", 0.9111, 0.6423, 0.7851], ["O", 0.8478, 0.2181, 0.7294], ["O", 0.7633, 0.2552, 0.6793], ["O", 0.025, 0.0261, 0.8497], ["Be", 0.7556, 0.5106, 0.9448], ["O", 0.0294, 0.509, 0.9622], ["O", 0.9422, 0.63, 0.8406], ["O", 0.1494, 0.6225, 0.9132], ["O", 0.4396, 0.7352, 0.6865], ["O", 0.4028, 0.9406, 0.7817], ["O", 0.4026, 0.3812, 0.8232], ["Be", 0.0815, 0.8335, 0.8936], ["Be", 0.9036, 0.2944, 0.661], ["Be", 0.1203, 0.2403, 0.8875], ["O", 0.3233, 0.5959, 0.6397], ["O", 0.8575, 0.6746, 0.9591], ["O", 0.9477, 0.4422, 0.8743], ["Be", 0.2954, 0.4275, 0.6486], ["O", 0.6946, 0.9738, 0.9157], ["O", 0.6245, 0.758, 0.7251], ["Si", 0.3828, 0.4396, 0.8548], ["O", 0.2725, 0.1728, 0.9573], ["Si", 0.4246, 0.8286, 0.7646], ["O", 0.0366, 0.1804, 0.7626], ["O", 0.6744, 0.9933, 0.6928], ["Si", 0.7295, 0.534, 0.6667], ["O", 0.3183, 0.0184, 0.7185], ["O", 0.1599, 0.6295, 0.6786], ["O", 0.2349, 0.3329, 0.8681], ["O", 0.0965, 0.991, 0.7449], ["O", 0.6237, 0.5365, 0.6903], ["O", 0.9863, 0.9668, 0.9611], ["O", 0.4807, 0.8844, 0.7322], ["O", 0.5875, 0.1428, 0.7204], ["O", 0.6686, 0.3801, 0.6465], ["Si", 0.2934, 0.616, 0.6733], ["Si", 0.347, 0.2425, 0.8042], ["Si", 0.5864, 0.3273, 0.767], ["O", 0.7719, 0.9881, 0.7538], ["Si", 0.6034, 0.397, 0.8885], ["O", 0.4972, 0.4449, 0.8777], ["Be", 0.7723, 0.2652, 0.7983], ["O", 0.5223, 0.6986, 0.9171], ["O", 0.0594, 0.2406, 0.8191], ["O", 0.5474, 0.2417, 0.8991], ["Be", 0.4973, 0.0747, 0.7965], ["Si", 0.1461, 0.9358, 0.7189], ["O", 0.9328, 0.4909, 0.7361], ["O", 0.3367, 0.4303, 0.9277], ["Si", 0.1576, 0.3403, 0.7048], ["O", 0.2935, 0.6719, 0.7603], ["Be", 0.8732, 0.271, 0.8839], ["Be", 0.8127, 0.6578, 0.9017], ["Si", 0.9262, 0.8272, 0.9406], ["Si", 0.2274, 0.2853, 0.9424], ["Si", 0.1665, 0.6392, 0.9471], ["Be", 0.6868, 0.0187, 0.6524], ["O", 0.7134, 0.4407, 0.8624], ["O", 0.4232, 0.5027, 0.7368], ["O", 0.1678, 0.9172, 0.8687], ["O", 0.1526, 0.308, 0.6374], ["Si", 0.6663, 0.0496, 0.8411], ["O", 0.9572, 0.6778, 0.8964], ["Si", 0.9329, 0.616, 0.7201], ["Si", 0.5556, 0.8432, 0.708], ["Si", 0.1421, 0.9962, 0.654], ["O", 0.5218, 0.5727, 0.9655]]}, "structure_after_r2scan": {"lattice_angstrom": [[9.567, 5.524, 0.0], [-9.567, 5.524, 0.0], [0.0, 0.0, 46.512]], "sites_fractional": [["Ga", 0.9972, 0.4924, 0.6052], ["Ga", 0.1639, 0.8346, 0.6033], ["Ga", 0.997, 0.0006, 0.6014], ["Ga", 0.1648, 0.3293, 0.5989], ["Ga", 0.3344, 0.6634, 0.6024], ["Ga", 0.3281, 0.1628, 0.6018], ["Ga", 0.493, 0.4905, 0.6045], ["Ga", 0.6635, 0.8353, 0.6055], ["Ga", 0.5102, 0.0108, 0.6067], ["Ga", 0.6721, 0.3424, 0.6044], ["Ga", 0.8282, 0.6677, 0.6043], ["Ga", 0.8373, 0.1663, 0.6021], ["N", 0.1636, 0.6644, 0.5919], ["N", 0.3375, 0.9996, 0.5906], ["N", 0.1658, 0.1621, 0.5871], ["N", 0.3341, 0.4976, 0.5878], ["N", 0.4961, 0.8371, 0.5905], ["N", 0.5004, 0.3285, 0.5899], ["N", 0.6581, 0.6637, 0.5911], ["N", 0.8318, 0.9984, 0.5885], ["N", 0.6734, 0.1755, 0.59], ["N", 0.8366, 0.5044, 0.5904], ["N", 0.9947, 0.8317, 0.5894], ["N", 0.9992, 0.3337, 0.5881], ["Ga", 0.1658, 0.6658, 0.5484], ["Ga", 0.3349, 0.9996, 0.5482], ["Ga", 0.1666, 0.1656, 0.5461], ["Ga", 0.3345, 0.5002, 0.5467], ["Ga", 0.4997, 0.8346, 0.5484], ["Ga", 0.5004, 0.333, 0.5477], ["Ga", 0.665, 0.6666, 0.5486], ["Ga", 0.8327, 0.9994, 0.5472], ["Ga", 0.6671, 0.1678, 0.548], ["Ga", 0.8339, 0.5006, 0.5481], ["Ga", 0.9986, 0.8327, 0.5476], ["Ga", 0.999, 0.3335, 0.5468], ["N", 0.0, 0.5, 0.5336], ["N", 0.1667, 0.8333, 0.5336], ["N", 0.0, 0.0, 0.5336], ["N", 0.1667, 0.3333, 0.5336], ["N", 0.3333, 0.6667, 0.5336], ["N", 0.3333, 0.1667, 0.5336], ["N", 0.5, 0.5, 0.5336], ["N", 0.6667, 0.8333, 0.5336], ["N", 0.5, 0.0, 0.5336], ["N", 0.6667, 0.3333, 0.5336], ["N", 0.8333, 0.6667, 0.5336], ["N", 0.8333, 0.1667, 0.5336], ["Ga", 0.0, 0.5, 0.4916], ["Ga", 0.1667, 0.8333, 0.4916], ["Ga", 0.0, 0.0, 0.4916], ["Ga", 0.1667, 0.3333, 0.4916], ["Ga", 0.3333, 0.6667, 0.4916], ["Ga", 0.3333, 0.1667, 0.4916], ["Ga", 0.5, 0.5, 0.4916], ["Ga", 0.6667, 0.8333, 0.4916], ["Ga", 0.5, 0.0, 0.4916], ["Ga", 0.6667, 0.3333, 0.4916], ["Ga", 0.8333, 0.6667, 0.4916], ["Ga", 0.8333, 0.1667, 0.4916], ["N", 0.1667, 0.6667, 0.4778], ["N", 0.3333, 1.0, 0.4778], ["N", 0.1667, 0.1667, 0.4778], ["N", 0.3333, 0.5, 0.4778], ["N", 0.5, 0.8333, 0.4778], ["N", 0.5, 0.3333, 0.4778], ["N", 0.6667, 0.6667, 0.4778], ["N", 0.8333, 1.0, 0.4778], ["N", 0.6667, 0.1667, 0.4778], ["N", 0.8333, 0.5, 0.4778], ["N", 0.0, 0.8333, 0.4778], ["N", 1.0, 0.3333, 0.4778], ["Ga", 0.1667, 0.6667, 0.4357], ["Ga", 0.3333, 1.0, 0.4357], ["Ga", 0.1667, 0.1667, 0.4357], ["Ga", 0.3333, 0.5, 0.4357], ["Ga", 0.5, 0.8333, 0.4357], ["Ga", 0.5, 0.3333, 0.4357], ["Ga", 0.6667, 0.6667, 0.4357], ["Ga", 0.8333, 1.0, 0.4357], ["Ga", 0.6667, 0.1667, 0.4357], ["Ga", 0.8333, 0.5, 0.4357], ["Ga", 0.0, 0.8333, 0.4357], ["Ga", 1.0, 0.3333, 0.4357], ["N", 0.0, 0.5, 0.422], ["N", 0.1667, 0.8333, 0.422], ["N", 0.0, 0.0, 0.422], ["N", 0.1667, 0.3333, 0.422], ["N", 0.3333, 0.6667, 0.422], ["N", 0.3333, 0.1667, 0.422], ["N", 0.5, 0.5, 0.422], ["N", 0.6667, 0.8333, 0.422], ["N", 0.5, 0.0, 0.422], ["N", 0.6667, 0.3333, 0.422], ["N", 0.8333, 0.6667, 0.422], ["N", 0.8333, 0.1667, 0.422], ["Ga", 0.0, 0.5, 0.3799], ["Ga", 0.1667, 0.8333, 0.3799], ["Ga", 0.0, 0.0, 0.3799], ["Ga", 0.1667, 0.3333, 0.3799], ["Ga", 0.3333, 0.6667, 0.3799], ["Ga", 0.3333, 0.1667, 0.3799], ["Ga", 0.5, 0.5, 0.3799], ["Ga", 0.6667, 0.8333, 0.3799], ["Ga", 0.5, 0.0, 0.3799], ["Ga", 0.6667, 0.3333, 0.3799], ["Ga", 0.8333, 0.6667, 0.3799], ["Ga", 0.8333, 0.1667, 0.3799], ["N", 0.1667, 0.6667, 0.3661], ["N", 0.3333, 1.0, 0.3661], ["N", 0.1667, 0.1667, 0.3661], ["N", 0.3333, 0.5, 0.3661], ["N", 0.5, 0.8333, 0.3661], ["N", 0.5, 0.3333, 0.3661], ["N", 0.6667, 0.6667, 0.3661], ["N", 0.8333, 1.0, 0.3661], ["N", 0.6667, 0.1667, 0.3661], ["N", 0.8333, 0.5, 0.3661], ["N", 0.0, 0.8333, 0.3661], ["N", 1.0, 0.3333, 0.3661], ["H", 0.3333, 1.0, 0.3442], ["H", 0.1667, 0.1667, 0.3442], ["H", 0.3333, 0.5, 0.3442], ["H", 0.5, 0.8333, 0.3442], ["H", 0.6667, 0.6667, 0.3442], ["H", 0.6667, 0.1667, 0.3442], ["H", 0.8333, 0.5, 0.3442], ["H", 0.0, 0.8333, 0.3442], ["H", 1.0, 0.3333, 0.3442], ["Ga", 0.0032, 0.5008, 0.0006], ["Ga", 0.1727, 0.827, 0.9984], ["Ga", 0.9979, 0.9981, 0.0008], ["Ga", 0.161, 0.3312, 0.0026], ["Ga", 0.3342, 0.6627, 0.0002], ["Ga", 0.3261, 0.1676, 0.9967], ["Ga", 0.5027, 0.5069, 0.001], ["Ga", 0.6681, 0.8333, 0.0004], ["Ga", 0.5029, 0.0006, 0.9975], ["Ga", 0.6732, 0.3368, 0.9987], ["Ga", 0.8398, 0.6694, 0.0008], ["Ga", 0.8328, 0.1673, 0.0009], ["N", 0.171, 0.6643, 0.015], ["N", 0.3351, 0.0036, 0.0105], ["N", 0.1643, 0.1636, 0.0143], ["N", 0.3317, 0.4974, 0.0147], ["N", 0.4984, 0.8311, 0.0132], ["N", 0.4998, 0.3336, 0.0105], ["N", 0.6746, 0.6709, 0.0144], ["N", 0.8351, 0.0021, 0.0145], ["N", 0.6652, 0.1686, 0.0138], ["N", 0.8366, 0.503, 0.0141], ["N", 0.0076, 0.834, 0.0131], ["N", 0.9954, 0.3324, 0.0149], ["Ga", 0.1674, 0.6664, 0.0561], ["Ga", 0.3338, 0.0007, 0.0541], ["Ga", 0.1667, 0.1658, 0.0559], ["Ga", 0.3331, 0.5004, 0.0562], ["Ga", 0.4995, 0.8332, 0.0553], ["Ga", 0.4998, 0.3325, 0.0545], ["Ga", 0.6684, 0.6679, 0.0561], ["Ga", 0.8339, 0.0007, 0.056], ["Ga", 0.6661, 0.1668, 0.0554], ["Ga", 0.8339, 0.5003, 0.0558], ["Ga", 0.0015, 0.8332, 0.0554], ["Ga", 0.9989, 0.3332, 0.0563], ["N", 0.0, 0.5, 0.0696], ["N", 0.1667, 0.8333, 0.0696], ["N", 0.0, 0.0, 0.0696], ["N", 0.1667, 0.3333, 0.0696], ["N", 0.3333, 0.6667, 0.0696], ["N", 0.3333, 0.1667, 0.0696], ["N", 0.5, 0.5, 0.0696], ["N", 0.6667, 0.8333, 0.0696], ["N", 0.5, 0.0, 0.0696], ["N", 0.6667, 0.3333, 0.0696], ["N", 0.8333, 0.6667, 0.0696], ["N", 0.8333, 0.1667, 0.0696], ["Ga", 0.0, 0.5, 0.1117], ["Ga", 0.1667, 0.8333, 0.1117], ["Ga", 0.0, 0.0, 0.1117], ["Ga", 0.1667, 0.3333, 0.1117], ["Ga", 0.3333, 0.6667, 0.1117], ["Ga", 0.3333, 0.1667, 0.1117], ["Ga", 0.5, 0.5, 0.1117], ["Ga", 0.6667, 0.8333, 0.1117], ["Ga", 0.5, 0.0, 0.1117], ["Ga", 0.6667, 0.3333, 0.1117], ["Ga", 0.8333, 0.6667, 0.1117], ["Ga", 0.8333, 0.1667, 0.1117], ["N", 0.1667, 0.6667, 0.1254], ["N", 0.3333, 1.0, 0.1254], ["N", 0.1667, 0.1667, 0.1254], ["N", 0.3333, 0.5, 0.1254], ["N", 0.5, 0.8333, 0.1254], ["N", 0.5, 0.3333, 0.1254], ["N", 0.6667, 0.6667, 0.1254], ["N", 0.8333, 1.0, 0.1254], ["N", 0.6667, 0.1667, 0.1254], ["N", 0.8333, 0.5, 0.1254], ["N", 0.0, 0.8333, 0.1254], ["N", 1.0, 0.3333, 0.1254], ["Ga", 0.1667, 0.6667, 0.1675], ["Ga", 0.3333, 1.0, 0.1675], ["Ga", 0.1667, 0.1667, 0.1675], ["Ga", 0.3333, 0.5, 0.1675], ["Ga", 0.5, 0.8333, 0.1675], ["Ga", 0.5, 0.3333, 0.1675], ["Ga", 0.6667, 0.6667, 0.1675], ["Ga", 0.8333, 1.0, 0.1675], ["Ga", 0.6667, 0.1667, 0.1675], ["Ga", 0.8333, 0.5, 0.1675], ["Ga", 0.0, 0.8333, 0.1675], ["Ga", 1.0, 0.3333, 0.1675], ["N", 0.0, 0.5, 0.1813], ["N", 0.1667, 0.8333, 0.1813], ["N", 0.0, 0.0, 0.1813], ["N", 0.1667, 0.3333, 0.1813], ["N", 0.3333, 0.6667, 0.1813], ["N", 0.3333, 0.1667, 0.1813], ["N", 0.5, 0.5, 0.1813], ["N", 0.6667, 0.8333, 0.1813], ["N", 0.5, 0.0, 0.1813], ["N", 0.6667, 0.3333, 0.1813], ["N", 0.8333, 0.6667, 0.1813], ["N", 0.8333, 0.1667, 0.1813], ["Ga", 0.0, 0.5, 0.2234], ["Ga", 0.1667, 0.8333, 0.2234], ["Ga", 0.0, 0.0, 0.2234], ["Ga", 0.1667, 0.3333, 0.2234], ["Ga", 0.3333, 0.6667, 0.2234], ["Ga", 0.3333, 0.1667, 0.2234], ["Ga", 0.5, 0.5, 0.2234], ["Ga", 0.6667, 0.8333, 0.2234], ["Ga", 0.5, 0.0, 0.2234], ["Ga", 0.6667, 0.3333, 0.2234], ["Ga", 0.8333, 0.6667, 0.2234], ["Ga", 0.8333, 0.1667, 0.2234], ["N", 0.1667, 0.6667, 0.2371], ["N", 0.3333, 1.0, 0.2371], ["N", 0.1667, 0.1667, 0.2371], ["N", 0.3333, 0.5, 0.2371], ["N", 0.5, 0.8333, 0.2371], ["N", 0.5, 0.3333, 0.2371], ["N", 0.6667, 0.6667, 0.2371], ["N", 0.8333, 1.0, 0.2371], ["N", 0.6667, 0.1667, 0.2371], ["N", 0.8333, 0.5, 0.2371], ["N", 0.0, 0.8333, 0.2371], ["N", 1.0, 0.3333, 0.2371], ["H", 0.3333, 1.0, 0.259], ["H", 0.1667, 0.1667, 0.259], ["H", 0.3333, 0.5, 0.259], ["H", 0.5, 0.8333, 0.259], ["H", 0.6667, 0.6667, 0.259], ["H", 0.6667, 0.1667, 0.259], ["H", 0.8333, 0.5, 0.259], ["H", 0.0, 0.8333, 0.259], ["H", 1.0, 0.3333, 0.259], ["O", 0.5808, 0.0837, 0.6441], ["Be", 0.6245, 0.2294, 0.6615], ["Si", 0.6785, 0.0063, 0.9478], ["Be", 0.6698, 0.8226, 0.9187], ["O", 0.8867, 0.569, 0.6851], ["O", 0.0764, 0.9017, 0.9229], ["O", 0.5381, 0.8994, 0.8473], ["O", 0.6376, 0.1189, 0.8113], ["Be", 0.1492, 0.1485, 0.7505], ["Be", 0.0148, 0.5606, 0.6684], ["O", 0.9673, 0.447, 0.6447], ["O", 0.3142, 0.6313, 0.9576], ["O", 0.7137, 0.3003, 0.7669], ["O", 0.1417, 0.8625, 0.6413], ["Si", 0.8577, 0.4687, 0.8481], ["Be", 0.0244, 0.1827, 0.6526], ["O", 0.8364, 0.3754, 0.8213], ["O", 0.795, 0.6549, 0.643], ["O", 0.1933, 0.7859, 0.9611], ["O", 0.7533, 0.7584, 0.7763], ["O", 0.0794, 0.7697, 0.7194], ["O", 0.7942, 0.271, 0.9128], ["O", 0.1181, 0.9865, 0.6879], ["O", 0.412, 0.5993, 0.8494], ["Si", 0.7281, 0.1554, 0.7068], ["O", 0.9701, 0.2054, 0.8748], ["Be", 0.7943, 0.2894, 0.9445], ["O", 0.6987, 0.5143, 0.914], ["O", 0.0785, 0.8667, 0.8139], ["Be", 0.1304, 0.0509, 0.9363], ["O", 0.485, 0.2252, 0.7928], ["O", 0.7298, 0.3761, 0.9599], ["Be", 0.885, 0.142, 0.7537], ["O", 0.2682, 0.1122, 0.8245], ["Si", 0.682, 0.8335, 0.76], ["O", 0.1569, 0.4456, 0.7282], ["Be", 0.0193, 0.5773, 0.894], ["O", 0.9069, 0.2815, 0.7794], ["O", 0.4871, 0.2904, 0.7376], ["O", 0.8054, 0.0444, 0.8329], ["O", 0.6933, 0.8778, 0.9624], ["Si", 0.4285, 0.5884, 0.9398], ["O", 0.6385, 0.49, 0.7746], ["O", 0.1345, 0.3125, 0.9643], ["O", 0.7093, 0.1646, 0.8668], ["O", 0.487, 0.2303, 0.6811], ["Be", 0.2826, 0.5255, 0.7489], ["Si", 0.0265, 0.7026, 0.8108], ["O", 0.2894, 0.2565, 0.7727], ["O", 0.2962, 0.1384, 0.6431], ["O", 0.8038, 0.1638, 0.961], ["Si", 0.136, 0.9784, 0.8398], ["O", 0.6592, 0.8824, 0.6416], ["O", 0.1423, 0.6607, 0.8057], ["O", 0.0255, 0.254, 0.6838], ["O", 0.1917, 0.4534, 0.7829], ["Be", 0.5574, 0.5815, 0.7161], ["Si", 0.0604, 0.2987, 0.7871], ["Be", 0.8656, 0.3498, 0.7502], ["O", 0.5465, 0.8043, 0.7786], ["O", 0.8649, 0.1606, 0.642], ["O", 0.2293, 0.2551, 0.7198], ["O", 0.2829, 0.464, 0.682], ["Si", 0.461, 0.1657, 0.7133], ["Si", 0.7841, 0.6359, 0.7683], ["O", 0.8046, 0.7899, 0.9155], ["Si", 0.9647, 0.1316, 0.8435], ["Be", 0.6558, 0.2008, 0.8948], ["Be", 0.197, 0.5968, 0.7857], ["Be", 0.4713, 0.7482, 0.8493], ["Be", 0.3616, 0.3461, 0.7414], ["O", 0.4297, 0.4125, 0.6418], ["O", 0.8137, 0.6447, 0.7339], ["O", 0.0258, 0.0342, 0.6417], ["Be", 0.4158, 0.2787, 0.6572], ["O", 0.1318, 0.1749, 0.9167], ["O", 0.5368, 0.0014, 0.9591], ["O", 0.9129, 0.6453, 0.7849], ["O", 0.8516, 0.2223, 0.7294], ["O", 0.7663, 0.2581, 0.6794], ["O", 0.0246, 0.0277, 0.8493], ["Be", 0.7541, 0.5111, 0.9443], ["O", 0.029, 0.5098, 0.9618], ["O", 0.9429, 0.6332, 0.8403], ["O", 0.1486, 0.6231, 0.9129], ["O", 0.4443, 0.7389, 0.6864], ["O", 0.4052, 0.9453, 0.7811], ["O", 0.4029, 0.3843, 0.8231], ["Be", 0.0811, 0.8351, 0.8931], ["Be", 0.9066, 0.2974, 0.6612], ["Be", 0.1191, 0.2408, 0.8869], ["O", 0.3263, 0.5985, 0.6397], ["O", 0.8557, 0.6751, 0.9586], ["O", 0.9462, 0.4442, 0.874], ["Be", 0.2985, 0.4304, 0.6487], ["O", 0.6939, 0.974, 0.9152], ["O", 0.6284, 0.7617, 0.7252], ["Si", 0.3815, 0.4424, 0.8546], ["O", 0.2709, 0.1731, 0.9568], ["Si", 0.4275, 0.8329, 0.7643], ["O", 0.0396, 0.1846, 0.7625], ["O", 0.6787, 0.9972, 0.6927], ["Si", 0.7328, 0.5361, 0.6671], ["O", 0.3218, 0.0214, 0.7187], ["O", 0.1643, 0.6332, 0.6786], ["O", 0.2339, 0.3348, 0.8678], ["O", 0.1003, 0.9952, 0.7451], ["O", 0.6269, 0.5389, 0.6905], ["O", 0.9847, 0.9673, 0.9608], ["O", 0.4841, 0.888, 0.7318], ["O", 0.5911, 0.1461, 0.7205], ["O", 0.672, 0.3825, 0.6466], ["Si", 0.2977, 0.6194, 0.6734], ["Si", 0.3484, 0.2457, 0.8042], ["Si", 0.5885, 0.331, 0.7671], ["O", 0.7751, 0.9921, 0.7537], ["Si", 0.6022, 0.3994, 0.8879], ["O", 0.4962, 0.448, 0.8773], ["Be", 0.7741, 0.2685, 0.798], ["O", 0.5207, 0.6985, 0.9165], ["O", 0.0597, 0.2429, 0.819], ["O", 0.5456, 0.2434, 0.8981], ["Be", 0.4984, 0.0785, 0.7963], ["Si", 0.1496, 0.9394, 0.7191], ["O", 0.9356, 0.4944, 0.7362], ["O", 0.3351, 0.4307, 0.9271], ["Si", 0.1613, 0.3443, 0.7049], ["O", 0.2966, 0.676, 0.7601], ["Be", 0.8722, 0.2731, 0.8835], ["Be", 0.8111, 0.6585, 0.9011], ["Si", 0.9243, 0.8278, 0.9402], ["Si", 0.226, 0.2856, 0.9418], ["Si", 0.1659, 0.64, 0.9466], ["Be", 0.69, 0.022, 0.6524], ["O", 0.7128, 0.444, 0.8619], ["O", 0.4261, 0.5069, 0.7368], ["O", 0.1679, 0.919, 0.8683], ["O", 0.1556, 0.3106, 0.6376], ["Si", 0.666, 0.0524, 0.8406], ["O", 0.9561, 0.6794, 0.896], ["Si", 0.9358, 0.6197, 0.7203], ["Si", 0.56, 0.8468, 0.7079], ["Si", 0.1452, 0.9989, 0.6543], ["O", 0.5204, 0.5726, 0.9648]]}, "definitions": "The barrier for holes is the channel's valence edge less the insulator's, and that for electrons is the insulator's conduction edge less the channel's. By our own rule, the glass's valence edge passes over one filled level for every 20 anions, which in oxides usually puts it 0.2 to 0.7 eV under the highest, and with nitrogen can put it further. Its conduction edge passes over up to as many empty levels that are spread over fewer than ten atoms.", "run_times": ["r²SCAN and HSE06 on the channel's crystal (4 atoms): 11 s on 16 vCPUs (Intel Xeon).", "melt, quench and vibrations of the glass with PET-MAD, 6 runs (130 atoms): 3,384 to 3,526 s each on 4 vCPUs (AMD EPYC).", "r²SCAN relaxation of the glass in the DFT code, 6 runs (130 atoms): 120 to 765 s each on 16 vCPUs (AMD EPYC, Intel Xeon).", "levels of the glass in the DFT code, once with HSE06 and twice with dielectric-dependent PBE0, 6 runs (130 atoms): 273 to 659 s each on 16 vCPUs (AMD EPYC, Intel Xeon).", "melt and quench of the insulator on the channel with PET-MAD, 10 runs (312 atoms): 750 to 2,808 s each on 16 vCPUs (AMD EPYC, Intel Xeon).", "r²SCAN relaxation of the stack in the DFT code, 10 runs (402 atoms): 304 to 641 s each on 16 vCPUs (AMD EPYC, Intel Xeon)."]}